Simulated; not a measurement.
{"formula": "Hg2In2ZrCl6", "space_group": "C2/m", "property": "refractive index and optical absorption", "method": {"name": "r²SCAN+rVV10 by independent particles, moved to HSE06's gap, without excitons, local fields, phonons or spin–orbit coupling", "program": "dft", "known_error": "In our tests on 54 crystals with direct gaps over 1.2 eV, it missed the refractive index measured below the gap by 3% on average, while Abbe numbers were about a quarter too high, and absorption near the edge was often only half the measured."}, "notes": ["Local fields would lower the index and the absorption most for light polarised perpendicular to its layers. In our tests on four layered semiconductors, that index less the one within the layers was 0.2 to 0.6 too high, so a large birefringence may be half the real one, and a small one many times too small or of the wrong sign. If p, d or f levels of Hg form a band edge, spin–orbit coupling mixes them, which can brighten a weak or forbidden transition, though not one that parity forbids, and can shrink the spread between polarisations.", "The onsets share the error of HSE06's gap. In our tests on 150 semiconductors to which it gave 1 to 4 eV, HSE06 missed the measured gap by 0.3 eV on average, and was up to about 1 eV too narrow in ionic ones.", "The remaining notes are on the crystal's structure and ground state.", "The gap of a halide in r²SCAN+rVV10 is typically 25 to 35% too narrow, by our tests."], "caution": "Some of these results are doubtful; see the notes after them.", "values": {"refractive_index_at_long_wavelengths": 2.46, "electronic_permittivity": 6.13, "refractive_index_at_589_nm": 3.09, "refractive_index_at_589_nm_by_polarisation": {"along b": 2.56, "perpendicular to the bc plane": 2.56, "along c": 4.14}, "birefringence_at_long_wavelengths": 0.528, "birefringence_at_589_nm": 1.584, "abbe_number": null, "onset_of_direct_absorption_at_1_per_μm_eV": 1.69, "onset_above_band_gap_eV": 0.31, "onset_of_direct_absorption_at_10_per_μm_eV": 2.2, "direct_absorption_at_589_nm_per_μm": 7.0, "efficiency_of_an_ideal_solar_cell_0.5_μm_thick_by_direct_absorption_percent": 24.4}, "structure": {"cell": {"a": 6.536, "b": 15.617, "c": 6.69, "beta": 110.62}, "sites": [["Hg", "4g", 0, 0.3068, 0], ["In", "4h", 0, 0.3326, 0.5], ["Zr", "2c", 0, 0, 0.5], ["Cl", "4i", 0.4008, 0, 0.7033], ["Cl", "8j", 0.0487, 0.1126, 0.2639]], "relaxed_in": "r²SCAN+rVV10", "starting_structure": "a calculated one from the Alexandria database"}, "ground_state": {"method": "r²SCAN+rVV10", "program": "dft", "energy_above_hull_meV_per_atom": 69, "magnetic_order": "none"}, "notes_on_the_results": {"notes": ["Every transition is moved up by 0.18 eV, which makes the least direct gap 1.38 eV, as in HSE06. That is also its band gap.", "The transition across r²SCAN+rVV10's least direct gap, at Γ, is forbidden or nearly so: its Kane energy 2|p|²/m is under 0.01 eV. The first transition at that point whose mean Kane energy is 1 eV or more lies 0.86 eV higher.", "Direct absorption that is under 1 per μm, but can still matter in a thick piece, begins at the least direct gap of 1.38 eV.", "Some polarisation reaches 1 per μm at 1.56 eV, and at 2.18 eV all of them do, a spread of 0.62 eV. The first polarisation lies at 18° from c and the last nearly perpendicular to the bc plane, 80° apart.", "Up to 8 eV, the mean ε₂, smoothed by 0.1 eV, has peaks of 6.6 at 2.3 eV, 4.4 at 3.7 eV and 6.4 at 5.2 eV.", "Light of 589 nm lies above the direct gap, so the index there is the real part of a complex one, which we haven't tested and which can change fast with the wavelength. The mean index doesn't rise from 656 nm to 486, where it is 2.93 and 2.63, so it has no Abbe number.", "The mean indices, the absorption, its onsets and the efficiency are from n and k averaged over the three principal polarisations, whose permittivities are the eigenvalues of the complex tensor. The electronic permittivity is the mean of those eigenvalues in the static limit, and so needn't be the mean index squared. At 589 nm the three polarisations have indices of 2.56, 2.58 and 4.13, and coefficients 4πk/λ of 0.79, 1.1 and 19 per μm. The principal polarisations aren't all linear here, so their indices differ from those of linear ones, which give the birefringence. The onsets that are given for single polarisations are for linear ones, which needn't be these. Where the polarisations differ much, a real film or powder can be far from their mean, depending on its grains' size and orientation.", "Sunlight (AM1.5G) offers 33.8 mA/cm² above the band gap of 1.38 eV, of which a film 500 nm thick on a mirror, with no reflection at its front, absorbs 24.8. With only the radiative loss of a perfect absorber with that gap, a film's efficiency would be 24.4%.", "Spin–orbit coupling, which is left out, narrows the least direct gap by 0.06 eV, and may move the onsets by as much."]}, "run_times": {"this_property": ["HSE06 single point with band energies (11 atoms, 60 k-points, bands at 2 k-points): 33 s on 16 vCPUs (Intel Xeon).", "r²SCAN+rVV10 single point with independent-particle optics (11 atoms, 60 k-points, 122 bands, k·p interpolation between the k-points): 1.9 min on 4 vCPUs (Intel Xeon).", "r²SCAN+rVV10 single point with independent-particle optics (11 atoms, 60 k-points, 1 k-point for the optics, 23 empty bands): 48 s on 4 vCPUs (Intel Xeon).", "Together these used 19 vCPU-minutes."]}}